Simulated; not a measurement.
{"formula": "BaAu", "space_group": "Pnma", "property": "electron–phonon coupling and superconductivity", "method": {"name": "Harmonic phonons and their coupling to the electrons by linear response in r²SCAN, without spin–orbit coupling, and then the isotropic Eliashberg equations, with an assumed μ* of 0.13, the conventional value (arXiv:cond-mat/9604124), which we take at the phonons' root mean square energy", "program": "dft", "known_error": "In our tests on 39 superconductors it gave 0.3 to 5.5 times the measured transition temperature, and typically 1.3 times, on 20 its λ was typically 1.5 times the value inferred from experiment, and a few metals that hardly superconduct, or don't, got transitions of up to 12 K."}, "notes": ["The mesh of phonons stands for a supercell 13 Å wide. The electrons' smearing of 0.4 eV, with which the phonons were calculated, can hide a weak charge-density wave. For the sums over the Fermi surface, the phonons and their coupling were interpolated onto a much denser mesh.", "Spin–orbit coupling is left out, which may matter with Au.", "A transition temperature of zero means that none was found down to 0.1 K."], "caution": "Some of these results are doubtful; see the notes after them.", "values": {"electron_phonon_coupling_lambda": 0.36, "lambda_by_the_element_that_moves": {"Ba": 0.16, "Au": 0.19}, "three_lowest_branches_share_of_lambda_percent": 21, "most_strongly_coupled_share_of_the_zone_that_gives_half_of_lambda_percent": 44, "superconducting_temperature_K": 0.0, "superconducting_temperature_at_other_mu_star_K": {"0.10": 0.14, "0.16": 0}, "superconducting_temperature_anisotropic_K": 0.0, "sommerfeld_coefficient_with_phonon_enhancement_mJ_per_K2_per_mol_of_formula_units": 4.2, "states_of_both_spins_at_fermi_level_per_eV_per_atom": 0.66, "plasma_energy_eV": 2.9, "root_mean_square_fermi_speed_1e6_m_per_s": 0.4, "coupling_weighted_logarithmic_mean_phonon_energy_meV": 6.3, "coupling_weighted_root_mean_square_phonon_energy_meV": 7.5, "lambda_times_mean_square_phonon_energy_meV2": 20, "phonon_energy_below_which_half_of_lambda_lies_meV": 6.4, "highest_phonon_energy_meV": 13}, "structure": {"cell": {"a": 8.364, "b": 5.002, "c": 6.403}, "sites": [["Ba", "4c", 0.1857, 0.25, 0.14], ["Au", "4c", 0.0381, 0.25, 0.6378]], "relaxed_in": "r²SCAN", "starting_structure": "a measured one from the Crystallography Open Database"}, "ground_state": {"method": "r²SCAN", "program": "dft", "energy_above_hull_meV_per_atom": 0, "magnetic_order": "none"}, "notes_on_the_results": {"notes": ["With an eighth of the points on the mesh for the Fermi surface, λ comes out within 1%. The full mesh's density of states is within 3% of the converged one. The phonons' own mesh wasn't refined. At q = (0.5, 0, 0), q = (0.5, 0, 0.5), q = (0.5, 0.5, 0) and q = (0.5, 0.5, 0.5) in the reciprocal axes of the cell that is given, where a distortion would double the primitive cell, the phonons are merely interpolated, so an instability there could be missed."]}, "run_times": {"this_property": ["r²SCAN single point, 2 runs (8 atoms): 9 s (36 k-points) and 17 s (336 k-points) on 4 vCPUs.", "r²SCAN relaxation (8 atoms, 160 k-points, 4 steps): 10 s on 16 vCPUs (AMD EPYC).", "r²SCAN DFPT electron–phonon coupling with its ground state, Boltzmann resistivity and Eliashberg equations (8 atoms, 216 k-points, 8-point q-mesh, 4,096-point fine k- and q-mesh): 79 min on 60 vCPUs (Intel Xeon).", "Together these used 79 vCPU-hours."]}}